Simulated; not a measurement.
{"formula": "Pt3Si2", "space_group": "Cmcm", "property": "relaxed structure and formation energy", "method": {"name": "r²SCAN", "program": "our DFT code", "known_error": "On alloys and other crystals with few anions or none in our tests, it missed measured formation enthalpies by 0.05 eV per atom and volumes by 1.5% on average. Its competing phases and elements may have used one too. Put on one zero, their energies agreed within 0.13 meV per atom in nine of ten, but about one magnetic run in fifty ended in another state."}, "notes": ["A learned potential took the relaxation's first steps, and DFT finished it. No distortion of lower symmetry was looked for, except any that an order of spins or orbitals brings, so the crystal may be unstable against one.", "The values with spin–orbit coupling rest on a further run, with no atom moved. All the others leave it out. In our tests on six compounds, our DFT code and VASP differed by 0.01 eV per atom on average in the coupling's effect on the formation energy.", "The hull is built from a list of measured and predicted phases of these elements, in the same method. Most of those were relaxed by a learned potential and then loosely by DFT, which in a few left the potential's cell as it was.", "In our tests the cohesive energies of 22 transition metals missed by 0.4 eV per atom on average, and a compound carries its elements' errors in proportion.", "The states at the Fermi level are averaged over about 0.1 eV.", "A label such as Pt1 counts that element's sites, in the structure's order.", "The formation energy is relative to fcc Pt and diamond Si."], "values": {"formation_energy_eV_per_atom": -0.667, "energy_above_hull_meV_per_atom": 71, "cohesive_energy_eV_per_atom": 5.94, "band_gap_eV": 0.0, "states_at_fermi_level_per_eV_per_atom": 0.3, "unenhanced_sommerfeld_coefficient_mJ_per_K2_per_mol_of_atoms": 0.71, "density_g_per_cm3": 14.21, "volume_Å3_per_atom": 14.99, "magnetic_order": "none", "formation_energy_with_spin_orbit_eV_per_atom": -0.634, "band_gap_with_spin_orbit_eV": 0.0, "states_at_fermi_level_with_spin_orbit_per_eV_per_atom": 0.31, "dimensions_of_bonding": 3, "is_polar": false, "nearest_neighbours_Å": {"Pt–Si": 2.45}, "neighbours": {"Pt1": "5 Si (1 at 2.45 and 4 at 2.55 Å) and 4 Pt (2 at 2.74 and 2 at 2.83 Å)", "Pt2": "5 Si (2 at 2.49, 1 at 2.54 and 2 at 2.57 Å) and 5 Pt at 2.74 to 2.91 Å", "Si1": "8 Pt (4 at 2.55 and 4 at 2.57 Å) [cube]", "Si2": "7 Pt (1 at 2.45, 4 at 2.49 and 2 at 2.54 Å)"}, "shortest_distances_of_other_pairs_Å": {"Si–Si": 3.26}, "lowest_mixture_of_other_formulas": [{"formula": "Pt6Si5", "space_group": "P2_1/m", "share_of_atoms": 0.55, "formation_energy_eV_per_atom": -0.713, "structure_is_from": "the Materials Project"}, {"formula": "Pt2Si", "space_group": "I4/mmm", "share_of_atoms": 0.45, "formation_energy_eV_per_atom": -0.769, "structure_is_from": "the Materials Project"}], "energy_above_that_mixture_meV_per_atom": 71}, "structure": {"cell": {"a": 3.261, "b": 12.139, "c": 7.57}, "sites": [["Pt", "4c", 0, 0.4596, 0.25], ["Pt", "8f", 0, 0.3404, 0.5579], ["Si", "4a", 0, 0, 0], ["Si", "4c", 0, 0.2575, 0.25]], "relaxed_in": "r²SCAN", "before_relaxation": {"source": "a calculated one from the Alexandria database", "space_group": "Cmcm", "cell": {"a": 3.268, "b": 12.264, "c": 7.626}, "sites": [["Pt", "4c", 0, 0.4598, 0.25], ["Pt", "8f", 0, 0.3402, 0.5586], ["Si", "4a", 0, 0, 0], ["Si", "4c", 0, 0.2583, 0.25]]}}, "notes_on_the_results": {"notes": ["Another structure of this formula, one built by analogy with a form of Pt₃Ge₂, in space group Pnma, lies 4 meV per atom below the crystal, which counts as a tie, and has nearly the same volume.", "The relaxed crystal is itself among the listed phases, one built by analogy with a form of Pt₃Ge₂.", "No lower state came from starting with parallel spins."]}, "run_times": {"relaxation_and_ground_state": ["The learned potential PET-MAD, first guess at the structure, which DFT may not use (10 atoms): 16 s on 4 vCPUs (Intel Xeon).", "Our DFT code, r²SCAN single point, 5 runs (10 atoms): from 9 s (81 k-points, spin-polarised) to 22 s (600 k-points) on 4 vCPUs (AMD EPYC), summing to 76 s.", "Our DFT code, r²SCAN relaxation, 2 runs (10 atoms, 6 steps): 9 s (270 k-points) and 15 s (600 k-points) on 16 vCPUs (AMD EPYC).", "Our DFT code, r²SCAN single point with band energies (10 atoms, 288 k-points, bands at 286 k-points): 13 s on 16 vCPUs (AMD EPYC).", "Our DFT code, r²SCAN single point with density of states (10 atoms, 144 k-points, 1,152-point k-mesh for the density of states): 10 s on 16 vCPUs (AMD EPYC).", "Our DFT code, r²SCAN+SOC single point with density of states (10 atoms, 144 k-points, 1,152-point k-mesh for the density of states): 25 s on 16 vCPUs (AMD EPYC).", "Together these used 25 vCPU-minutes."]}}